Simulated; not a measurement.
{"formula": "NH4BPO4F", "space_group": "P2_13", "property": "Seebeck coefficient against doping and temperature", "of": {"carriers": "holes"}, "method": {"name": "Boltzmann equation at a constant relaxation time, on HSE06's bands with spin–orbit coupling, as our own script fitted them to its levels and r²SCAN's", "program": "The DFT code and BoltzTraP2 26.3.1", "known_error": "In our only tests with gaps over 1 eV in r²SCAN, on three oxides and TiCoSb, whose gaps reach 2.2 eV, it fell short of all 14 measured coefficients, typically by a third."}, "notes": ["BoltzTraP2 interpolated the bands from 21 k-points that symmetry leaves distinct, and misses further points near the edges by about 2 meV.", "Each mass is that of one parabolic band with as many holes and the same conductivity or Seebeck coefficient.", "While one sign of carrier conducts, the coefficient depends on how the relaxation time changes with energy, and not on its length. The second set of values has scattering in proportion to the density of states, which in doped crystals missed measurements by more, nearly always falling short, and sometimes had the wrong sign.", "Doping only moves the Fermi level in the static crystal's bands, which is crude at 10²¹ per cm³. Phonon drag and polarons are left out, and whether the crystal can be so doped or so heated isn't calculated.", "The remaining notes are on the crystal's structure and ground state.", "The gap in r²SCAN is typically 20 to 30% too narrow, by our tests."], "caution": "Some of these results are doubtful; see the notes after them.", "structure": {"cell": {"a": 7.619}, "sites": [["N", "4a", 0.1187, 0.1187, 0.1187], ["H", "4a", 0.1959, 0.1959, 0.1959], ["H", "12b", -0.0104, 0.151, 0.1424], ["B", "4a", 0.3828, 0.3828, 0.3828], ["P", "4a", 0.8524, 0.8524, 0.8524], ["O", "4a", 0.7391, 0.7391, 0.7391], ["O", "12b", 0.0475, 0.7949, 0.8643], ["F", "4a", 0.4888, 0.4888, 0.4888]], "relaxed_in": "r²SCAN", "starting_structure": "a measured one from the Crystallography Open Database"}, "values": {"net_doping_per_cm3": [1e+18, 1e+19, 1e+20, 1e+21], "seebeck_coefficient_microvolt_per_K": {"300 K": [816, 617, 418, 215], "600 K": [844, 646, 447, 246], "900 K": [865, 667, 468, 268]}, "seebeck_coefficient_with_scattering_by_density_of_states_microvolt_per_K": {"300 K": [836, 638, 439, 238], "600 K": [857, 659, 460, 259], "900 K": [874, 675, 477, 276]}, "conductivity_over_relaxation_time_1e18_per_ohm_m_s": {"300 K": [0.001, 0.011, 0.1, 0.99], "600 K": [0.00065, 0.0065, 0.065, 0.62], "900 K": [0.00046, 0.0046, 0.045, 0.44]}, "fermi_level_below_the_valence_band_top_eV": {"300 K": [-0.21, -0.15, -0.09, -0.03], "600 K": [-0.45, -0.33, -0.21, -0.09], "900 K": [-0.7, -0.53, -0.35, -0.16]}, "conductivity_mass_in_electron_masses": {"300 K": [27, 27, 27, 28], "600 K": [43, 43, 43, 46], "900 K": [62, 62, 62, 65]}, "seebeck_mass_in_electron_masses": {"300 K": [12, 12, 12, 11], "600 K": [7.5, 7.5, 7.5, 7.1], "900 K": [5.9, 5.9, 5.9, 5.7]}, "highest_power_factor_over_relaxation_time_1e10_W_per_m_K2_s": {"300 K": 4.6, "600 K": 3.7, "900 K": 3.1}, "doping_at_that_power_factor_per_cm3": {"300 K": 1e+21, "600 K": 1e+21, "900 K": 1e+21}, "seebeck_coefficient_at_that_power_factor_microvolt_per_K": {"300 K": 215, "600 K": 246, "900 K": 268}, "gap_of_these_bands_eV": 7.81}, "ground_state": {"method": "r²SCAN", "program": "dft", "energy_above_hull_meV_per_atom": 0, "magnetic_order": "none"}, "notes_on_the_results": {"notes": ["The holes are so heavy that they may hop rather than move in bands, which the calculation assumes.", "The bands are r²SCAN's, corrected by a fit to HSE06's own levels at 24 k-points. Near the edges the fit misses a point that is left out of it by about 1 meV, on average.", "The bands have a gap of 7.81 eV, against a gap of 6.61 eV in r²SCAN with spin–orbit coupling.", "Within 0.3 eV of their top, the valence bands have maxima at X (one valley), at X (3 valleys), at Γ (one valley, 0.05 eV lower), at M (3 valleys, 0.12 eV lower) and further off at other points. Valleys with a barrier of under 15 meV between them count as one.", "The highest power factor is sought among the dopings of 10¹⁷ to 10²¹ per cm³ that give the coefficient the carriers' own sign, and leave the Fermi level within 0.5 eV of the gap. At 300, 600 and 900 K it is still rising at one of those limits."]}, "run_times": {"this_property": ["r²SCAN+SOC single point with band energies, 3 runs (48 atoms, 3×3×3 k-mesh): from 13 s (bands at 4 k-points) to 52 s (bands at 38 k-points) on 16 vCPUs (AMD EPYC), summing to 88 s.", "Gaussian-process model of a hybrid's correction to the bands, 3 runs: 1 s each on 4 vCPUs (Intel Xeon), summing to 3 s.", "HSE06+SOC single point with band energies, 4 runs (48 atoms, 3×3×3 k-mesh, light settings): from 2.5 min (bands at 2 k-points) to 5.1 min (bands at 6 k-points) on 16 vCPUs (AMD EPYC), summing to 17 min.", "BoltzTraP2, band interpolation and Boltzmann transport (48 atoms, 28 bands, 21 irreducible k-points): 5 s on 4 vCPUs (Intel Xeon).", "BoltzTraP2, band interpolation and search for valleys (48 atoms, 28 bands, 21 irreducible k-points): 2 s on 4 vCPUs (Intel Xeon).", "Together these used 4.9 vCPU-hours."]}}